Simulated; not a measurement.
{"title": "A matched pair for the selective deposition of Ru: Ru(dmbd)(CO)₃, with no inhibitor, on Ru(0001) and on TiO₂", "precursor": "Ru(dmbd)(CO)₃ [tricarbonyl(2,3-dimethylbutadiene)ruthenium]", "co-reactant": "H₂ [hydrogen]", "series": ["Selective deposition: each precursor, with no inhibitor, on two surfaces. The first is bare Ru(0001), and the second is amorphous TiO₂ with 4.1 OH per nm²", "Selective deposition: Ru(dmbd)(CO)₃ [tricarbonyl(2,3-dimethylbutadiene)ruthenium], with no inhibitor, on two surfaces. The first is bare Ru(0001), and the second is each member in turn"], "method": "Plane-wave PAW DFT, on periodic slabs. Learned potentials quenched any glass and proposed the poses and paths, and r²SCAN+rVV10 refined the lowest, so it gives the structures, bond lengths and charges. The other functionals' energies are single points on those structures, with hybrids only where the slab has a gap. A lower pose or path may exist, and only a few sorts of first reaction were searched.", "known_errors": "Such calculations failed our test of whether they predict a measured selectivity. A kinetic rule, which we fixed beforehand, turned their energies into a call of growth on one surface, on the other, or with no selectivity. It was right for 22 of 50 published cases (44%), where always saying “no selectivity” is right for 25. Of the 25 selective cases it got 6 and had 3 backwards, and it called 9 of the other 25 selective. Where all the functionals agreed it was right for 19 of 38. On 24 further cases it got 11, as does that same guess. This tests the slabs, the energies and that rule together, and says nothing of any one energy's accuracy. The simpler comparisons of rates that are given here weren't tested themselves, and neither they nor the methods' agreement should be read as a forecast of whether or where a film grows. Each surface is one small, ideal patch, which is taken to stay as it is. A rate is that of the most reactive site that was found, however scarce, so a face with few such sites can seem as reactive as one with many. Steps, grain boundaries, dirt, later reactions, the precursor's decomposition in the gas and the growth of nuclei are left out, so a ratio of first steps' rates isn't a film's selectivity. This method's transition states missed our check against measurements: r²SCAN+rVV10 put 18 of 19, mostly of small molecules on silicon and metals, lower against the gas than experiments do, and was off by 0.38 eV on average (76% of their mean size, or 3.7 decades in a rate at 250 °C), and rev-vdW-DF2 by 0.30 eV (59%). A second check judged r²SCAN+rVV10's mean errors by pass marks that we fixed beforehand. Its measurements are mostly of small molecules, and its desorptions mostly of weakly bound ones, near 200 K. The 55 free-energy barriers to desorption from metals were 22% off, mostly too high, which passes, but is no better than guessing one value for all (rev-vdW-DF2 was 30% off, mostly too low, and misses). Without Au and Ag r²SCAN+rVV10's error is 32%, which would miss. The 31 on bare oxides and graphite were 18% off, which passes (rev-vdW-DF2 was 29% off, and misses). The 20 prefactors of desorption were 1.5 decades off, mostly too high, which only just passes, but is no better than guessing one value for all. The 16 free-energy barriers to a first reaction on metals were 26% off, mostly too low, which misses (rev-vdW-DF2 was 26% off, mostly too low, and misses). The 14 free-energy barriers to a layer's decomposition on metals were 51% off, mostly too high, which misses, and is no better than guessing one value for all (rev-vdW-DF2 was 50% off, and misses). The worst was four times too high, in a perfect layer that left its fragments no free site, and 3 more layers gave no value. The 10 chances that a precursor reacts at a collision were 4.2 decades off, too high in 8, which misses, and is no better than guessing one value for all (rev-vdW-DF2 was 4.0 decades off, too high in 8, and misses). About half of those references are our estimates from the dose that saturates a face, whereas the calculation is for its best site. The 12 chances that H₂ or CH₄ reacts at a collision with a metal were 1.6 decades off, too high in 12, which passes (rev-vdW-DF2 was 1.0 decades off, too high in 10, and passes). The 43 full layers' densities were 27% off, which misses. On metals the outcome was right for 42 of 43 molecules that react on heating, and 18 of 27 that leave whole, which misses. Another 5 of its slowest cases hadn't ended. No rate was checked for a precursor of Mo, Ru or Hf, on a native oxide, or for any precursor on a layer.", "definitions": "Energies are electronic ones, in eV, with no zero-point term. A binding energy, a top and a reaction energy count from the surface and the molecule apart, and are negative where they lie lower. A reaction's top is its highest saddle, or what stands in for one, and its products may lie higher still. Its barrier is that top above the whole molecule's bound state, as it's given. No barrier was searched between that state and the gas or a path's start, so the desorption barrier is taken as the binding's size. A reaction's values are those of the site where its path was followed, and its product may lie lower at another. A table of the fastest reaction's rates takes each method's own fastest at each temperature. A star marks what is bound to the surface, and ·H a molecule or ligand that has taken up a hydrogen.", "rates": {"about": "Rates are by transition-state theory, from each named method's energies on r²SCAN+rVV10's structures, with a value for each temperature. The spread is the range of the methods' logarithms. rev-vdW-DF2 and optB88-vdW are close kin, so their agreement shows little. Gases are ideal, with their translation, rigid rotation, symmetry number and spin. Calculated vibrations are r²SCAN+rVV10's harmonic ones, of the whole molecule and of the surface's light atoms that it engages. A small imaginary one counts as real, and any under 50 cm⁻¹ is raised to that. Estimated vibrations come from a rule of ours, which turns a gas's rigid motions into soft vibrations and is fitted to calculated ones, so their prefactors are only typical ones. On 919 calculated states, most of them outside that fit, it misses the free energy's thermal part by 12% on average (about 13-fold in a rate at 280 °C), and by far more with bulky ligands, so it's shifted to match a like calculated state where there is one. Every site is taken to cover 0.2 nm², to match the calculated one, to ignore its neighbours and to trap each molecule that strikes it while it's empty. Desorption follows from that by detailed balance. “At once” marks a constant over kT/h, about 10¹³ s⁻¹, where this theory fails and no spread is given. A reaction's rate is how fast an unreacted site is converted for good, if that were its only reaction. A product can fall back until its by-product leaves, or until a further step uses it up, which is assumed to take a second. Only the time that a site spends unreacted is counted, so a rate can exceed that step's. A reaction with no barrier, whose product lies below the bound molecule, is taken straight from the gas, with no wait as that molecule, so its rate is an upper limit. An H atom that splits off an arriving molecule on a metal is assumed not to return. The rate includes the wait for a molecule, so it can't exceed the collisions, and methods that all reach that limit may still differ on the barrier. Tunnelling, other conformers and a weakly bound molecule's free gliding are left out, so the spread isn't the whole error. These are single steps on an ideal face, and not rates of growth.", "celsius": [150, 250, 350], "pressures_Pa": {"precursor": 10, "co-reactant": 100}}, "surfaces": {"Ru(0001)": {"is": "bare Ru(0001)", "work_function_eV": {"r²SCAN+rVV10": 5.15}}, "TiO₂": {"is": "amorphous TiO₂ with 4.1 OH per nm²", "note": "This is one patch of 1.5 nm² of one glass, whose sites differ from each other and from other patches'. It has a hollow about 5 Å deep. In r²SCAN+rVV10 its three water molecules gain 1.35, 1.05 and 0.44 eV in turn, so the last is too weakly bound to stay even in moist air, and the second would probably desorb in a hot, dry reactor.", "slab's_band_edges_from_the_vacuum_eV": {"r²SCAN+rVV10": {"highest_filled": -7.81, "lowest_empty": -4.6}, "HSE06-D3(BJ)": {"highest_filled": -8.55, "lowest_empty": -4.15}}}}, "precursor_on_the_clean_surfaces": {"Ru(0001)": {"cell": "1.01 nm², 64 atoms before the gas, 3×3 k-points and 540 eV", "whole_molecule": {"held_by": "9 bonds between its C and the face's Ru, 3 bonds between its O and the face's Ru and 3 bonds between its Ru and the face's Ru", "shortest_distances_Å": {"its C to the face's Ru": 2.13, "its O to the face's Ru": 2.13, "its Ru to the face's Ru": 2.76}, "its_most_stretched_bond": "C–O, by 9%", "bader_charge_of_the_bound_molecule_e": -1.48, "binding_energy_eV": {"r²SCAN+rVV10": -4.14, "rev-vdW-DF2": -3.49, "optB88-vdW": -3.22, "spread": "0.92 eV (22%)"}, "vibrations": "calculated", "desorption": {"log10_prefactor_per_second_at_250_C": 20.8, "log10_rate_constant_per_second": {"r²SCAN+rVV10": [-28.4, -19.0, -12.6], "rev-vdW-DF2": [-20.7, -12.7, -7.4], "optB88-vdW": [-17.4, -10.1, -5.1], "spread": [11.0, 8.9, 7.5]}}}, "fastest_reaction_by_r²SCAN+rVV10_at_250_C": {"equation": "Ru(dmbd)(CO)₃ → Ru(dmbd)(CO)₂* + CO*", "doubts": ["Some of these results are doubtful; see the notes after them."], "sort": "scission of its Ru–CO bond", "bader_charge_of_the_gas's_atoms_at_its_end_e": -1.04, "reaction_energy_eV": {"r²SCAN+rVV10": -4.6, "rev-vdW-DF2": -3.95, "optB88-vdW": -3.8, "spread": "0.80 eV (17%)"}, "vibrations": "calculated", "notes_on_the_results": {"doubts": ["No barrier was found on the path to its product, so its rate is an upper limit.", "Its reaction energy is that of a lower form of the product, to which no way was calculated."]}}, "log10_rate_of_the_fastest_reaction_per_site_per_second": {"r²SCAN+rVV10": [4.2, 4.1, 4.1], "rev-vdW-DF2": [4.2, 4.1, 4.1], "optB88-vdW": [4.2, 4.1, 4.1], "spread": [0.0, 0.0, 0.0]}, "other_reactions": [{"equation": "Ru(dmbd)(CO)₃ → C₉H₉O₃Ru* + H*, by C–H scission", "doubts": ["Some of these results are doubtful; see the notes after them."], "r²SCAN+rVV10": {"top_eV": -3.85, "reaction_energy_eV": -4.82}, "notes_on_the_results": {"doubts": ["In its product's settled form a further bond (Ru–C) is 43% longer than in the gas, and so has all but parted.", "Its reaction energy is that of a lower form of the product, to which no way was calculated."]}}]}, "TiO₂": {"whole_molecule": {"held_by": "1 hydrogen bond between its O and the face's H", "shortest_distances_Å": {"its O to the face's H": 2.16}, "bader_charge_of_the_bound_molecule_e": 0.01, "binding_energy_eV": {"r²SCAN+rVV10": -1.01, "rev-vdW-DF2": -0.81, "optB88-vdW": -1.17, "HSE06-D3(BJ)": -1.2, "ωB97M-V": -1.06, "spread": "0.39 eV (39%)"}, "vibrations": "calculated", "desorption": {"log10_prefactor_per_second_at_250_C": 18.2, "log10_rate_constant_per_second": {"r²SCAN+rVV10": [7.5, 9.6, 10.9], "rev-vdW-DF2": [9.8, 11.5, 12.5], "optB88-vdW": [5.6, 8.0, 9.6], "HSE06-D3(BJ)": [5.2, 7.7, 9.4], "ωB97M-V": [6.8, 9.0, 10.5], "spread": [4.6, 3.8, 3.1]}}}, "fastest_reaction_by_r²SCAN+rVV10_at_250_C": {"equation": "Ru(dmbd)(CO)₃ → Ru(dmbd)(CO)₂* + CO", "sort": "loss of its CO to the gas", "lengths_at_its_top_Å": {"Ru–C, parting": 2.57, "Ru–O, forming": 2.57}, "barrier_eV": {"r²SCAN+rVV10": 1.78, "rev-vdW-DF2": 1.74, "optB88-vdW": 1.72, "HSE06-D3(BJ)": 1.87, "spread": "0.15 eV (8%)"}, "top_eV": {"r²SCAN+rVV10": 0.77, "rev-vdW-DF2": 0.92, "optB88-vdW": 0.55, "HSE06-D3(BJ)": 0.67, "spread": "0.37 eV (48%)"}, "vibrations": "calculated and estimated", "log10_prefactor_per_second_at_250_C": 13.2}, "log10_rate_of_the_fastest_reaction_per_site_per_second": {"r²SCAN+rVV10": [-7.8, -9.1, -7.8], "rev-vdW-DF2": [-10.8, -10.6, -9.0], "optB88-vdW": [-5.9, -7.0, -6.1], "HSE06-D3(BJ)": [-7.3, -8.2, -7.0], "spread": [4.9, 3.6, 2.9]}, "other_reactions": [{"equation": "O–H* + Ru(dmbd)(CO)₃ → O–Ru(CO)₃(dmbd·H)*", "r²SCAN+rVV10": {"top_eV": -0.14, "reaction_energy_eV": -0.73}, "notes_on_the_results": {"doubts": ["At 250 °C its product mostly falls back.", "A path with a saddle 0.24 eV lower was passed over, for its poorer product or its other stages."]}}]}}, "co_reactant_on_the_clean_surface": {"Ru(0001)": {"cell": "1.01 nm², 64 atoms before the gas, 3×3 k-points and 510 eV", "doubts": ["Some of these results are doubtful; see the notes after them."], "whole_molecule": {"held_by": "2 bonds between its H and the face's Ru", "its_most_stretched_bond": "H–H, by 28%", "bader_charge_of_the_bound_molecule_e": -0.07, "binding_energy_eV": {"r²SCAN+rVV10": -0.68, "rev-vdW-DF2": -0.51, "optB88-vdW": -0.43, "spread": "0.25 eV (37%)"}, "vibrations": "calculated", "desorption": {"log10_prefactor_per_second_at_250_C": 14.7, "log10_rate_constant_per_second": {"r²SCAN+rVV10": [7.1, 8.5, 9.5], "rev-vdW-DF2": [9.1, 10.2, 10.9], "optB88-vdW": [10.1, 11.0, 11.6], "spread": [3.0, 2.5, 2.1]}}}, "fastest_reaction_by_r²SCAN+rVV10_at_250_C": {"equation": "H₂ → H* + H*", "doubts": ["Some of these results are doubtful; see the notes after them."], "sort": "scission of its H–H bond", "lengths_at_its_top_Å": {"H–H, parting": 1.17}, "bader_charge_of_the_gas's_atoms_at_its_end_e": -0.56, "barrier_eV": {"r²SCAN+rVV10": 0.02, "rev-vdW-DF2": 0.03, "optB88-vdW": 0.04, "spread": "0.02 eV"}, "top_eV": {"r²SCAN+rVV10": -0.66, "rev-vdW-DF2": -0.48, "optB88-vdW": -0.38, "spread": "0.28 eV (42%)"}, "reaction_energy_eV": {"r²SCAN+rVV10": -1.38, "rev-vdW-DF2": -1.17, "optB88-vdW": -1.04, "spread": "0.34 eV (25%)"}, "vibrations": "calculated", "notes_on_the_results": {"doubts": ["By r²SCAN+rVV10 at 250 °C its H could return within a second, so its rate holds only if that H is carried off."]}}, "log10_rate_of_the_fastest_reaction_per_site_per_second": {"r²SCAN+rVV10": [6.3, 6.2, 6.2], "rev-vdW-DF2": [6.3, 6.2, 6.2], "optB88-vdW": [6.3, 6.2, 6.2], "spread": [0.0, 0.0, 0.0]}, "notes_on_the_results": {"doubts": ["The bound molecule has a bond far longer than in the gas (H–H, by 28%), so it's only loosely called whole."]}}}, "comparison": {"about": "These are calculated steps on ideal slabs, and no forecast of whether or where a film grows, even where the methods agree. A rule that we built on such steps called 22 of 50 published cases of selective deposition rightly (44%), where always saying “no selectivity” gets 25. What follows comes from the same states as the rates above. The precursor's uptake is how often an empty site gains it for at least a second. Where the bound molecule stays that long, every collision is assumed to count, less any that a calculated saddle before that state turns back. Otherwise it's the collisions times the chance of its likeliest reaction that leaves its central atom there. It has a range where a product can fall back or carry that atom off, or where the whole molecule, if it ignored its neighbours, would fill most sites but leaves within a second, as the further step that uses that state up takes a second or no time. Where r²SCAN+rVV10 has a by-product leave within that second, its calculated exit is the further step, and gives no range.", "log10_of_the_precursor's_uptake_on_Ru(0001)_over_that_on_TiO₂": {"r²SCAN+rVV10": ["3.9 to 12.0", "4.3 to 13.3", "4.5 to 11.9"], "rev-vdW-DF2": ["5.0 to 15.0", "5.1 to 14.7", "5.2 to 13.2"], "optB88-vdW": ["1.5 to 10.1", "2.3 to 11.2", "2.8 to 10.2"], "spread": [4.9, 3.5, 3.0]}, "at_250_C": "By r²SCAN+rVV10, on Ru(0001) the precursor binds by 4.1 eV and stays, and is assumed to be taken up at every collision, which is an upper limit, as any barrier on its way in is left out. On TiO₂ the precursor is taken up by reacting (Ru(dmbd)(CO)₃ → Ru(dmbd)(CO)₂* + CO), at about 10^-9 s⁻¹, or at about 10^0 s⁻¹ if the product of another path (O–H* + Ru(dmbd)(CO)₃ → O–Ru(CO)₃(dmbd·H)*), which can fall back, is used up at once. Its calculated uptake is at least tenfold faster on Ru(0001) by all 3 methods."}}